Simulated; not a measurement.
{"formula": "Au4SnSb3", "space_group": "Pm-3m", "property": "surface energy and work function", "of": {"face": "(1 0 0)", "terminations": ["Au2Sb2, with Au2SnSb at 2.85 Å beneath it as cut", "Au2SnSb, with Au2Sb2 at 2.85 Å beneath it as cut"]}, "method": {"name": "r²SCAN on a slab", "program": "dft", "known_error": "In our r²SCAN tests, work functions were 0.2 eV too low on average and up to 0.7 (37 faces of 16 crystals), and five elements' mean surface energies within 21% of measurement; compounds' are untested."}, "notes": ["The surface stress is rough: in our test on one face of a metal, it went from 0.8 to 1.9 N/m with the mesh and the thickness.", "The cut breaks 9.2 Au–Sb (2.85 Å) and 3.1 Au–Sn (2.85 Å) bonds per nm², for the two new faces together.", "The slab's two sides differ, so its energy and stress are their means, and any pair of numbers is in the order of the terminations.", "The slab is bare and stoichiometric. A learned potential (PET-OMat) chose its cut and starting positions, from which r²SCAN relaxed it, with its middle held. A reconstruction may have been missed, and no other thickness was tried.", "The values leave out spin–orbit coupling."], "caution": "Some of these results are doubtful; see the notes after them.", "structure": {"cell": {"a": 5.699}, "sites": [["Au", "1a", 0, 0, 0], ["Au", "3c", 0, 0.5, 0.5], ["Sn", "1b", 0.5, 0.5, 0.5], ["Sb", "3d", 0.5, 0, 0]], "relaxed_in": "r²SCAN", "starting_structure": "a calculated one from the Alexandria database", "slab": {"atoms": 24, "thickness_A": 17.1, "surface_cell": {"a": 5.7, "b": 5.7, "gamma": 90.0}}}, "values": {"mean_surface_energy_J_per_m2": 0.45, "work_function_eV": [4.54, 4.51], "mean_tensile_surface_stress_averaged_over_directions_N_per_m": 0.9, "outer_atoms_move_out_from_slab_middle_A": [{"Au": -0.04, "Sb": -0.11}, {"Au": 0.0, "Sn": -0.1, "Sb": -0.11}]}, "ground_state": {"method": "r²SCAN", "program": "dft", "energy_above_hull_meV_per_atom": 25, "magnetic_order": "none"}, "notes_on_the_results": {"notes": ["The final run, on a finer mesh than the relaxation's, leaves forces of up to 0.08 eV/Å, so the moves are rough."]}, "run_times": {"this_property": ["The learned potential PET-OMat, first guess at the structure, which DFT may not use (8 atoms): 9 s on 4 vCPUs (AMD EPYC).", "The learned potential PET-OMat, screening and relaxations of candidate slabs, 3 runs (at most 112 atoms): from 29 s (1 face) to 2.8 min (7 faces) on 16 vCPUs, summing to 3.8 min.", "r²SCAN relaxation in a fixed cell, 4 runs (cell with vacuum): from 23 s (32 atoms, 25 k-points, 4 steps) to 1.9 min (24 atoms, 35 k-points, 6 steps) on 16 vCPUs, summing to 4.0 min.", "r²SCAN single point, 4 runs (cell with vacuum): from 22 s (24 atoms, 100 k-points) to 2.0 min (32 atoms, 49 k-points) on 16 vCPUs, summing to 4.3 min.", "r²SCAN single point, 3 runs (8 atoms): from 34 s (1,200 k-points) to 1.8 min (1,190 k-points) on 4 vCPUs, summing to 3.2 min.", "Together these used 3.5 vCPU-hours.", "These runs were for 4 cuts of its faces together."]}}